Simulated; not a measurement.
{"material": "amorphous Y₀.₉Ge₀.₁O₁.₅₅ on 4H-SiC", "family": "amorphous insulators on GaN and silicon carbide", "design": {"channel": "4H-SiC", "host": "Y", "guest": "Ge", "share": 0.1, "nitrogen": 0}, "what": "band alignment of amorphous Y₀.₉Ge₀.₁O₁.₅₅ on 4H-SiC(0001)", "method": "The line-up is the mean of 10 stacks in r²SCAN, and the insulator's edges are the median of 6 vibrating cells in dielectric-dependent PBE0. All were quenched with the learned potential PET-MAD. The channel's edges are HSE06's, with spin–orbit coupling. The code is our DFT code, but for the channel's lattice and spin–orbit shift and the permittivity, which are VASP's. The interfaces are abrupt, with no interlayer. A stack has a gap if r²SCAN gives it over 0.3 eV at its one k-point. The others are averaged in, and the barriers are unsound if they are the majority. The optical permittivity is from r²SCAN in VASP.", "check_against_measurements": {"summary": "Barriers for holes were compared with 18 photoemission values from three groups, mostly of simple oxides on GaN. A change of insulator within one group's values was 0.63 eV off, against 1.03 eV for predicting no change, but among the metal oxides alone it was hardly better than predicting no change. Barriers for electrons failed the same check (1.6 eV off, no better than no change), and oxynitrides, the interface's own dipole and the other properties are unchecked.", "properties": {"barrier for holes": {"bar": "missed, with an error in a change of 0.63 eV, where 0.5 was allowed and predicting no change gives 1.03", "least_change_taken_as_resolved": "0.65 eV"}}, "failed": {"barrier for electrons": "an error in a change of 1.63 eV, against a bar of 0.50 and 1.60 for predicting no change"}}, "known_limit": "Against 12 measured cases on GaN and SiC, ten of this method's conduction edges were within about 0.8 eV, as often high as low. MgO's was about 3 eV too low, and that of an oxide of Al and Ti 1.5 eV too high. So a change in the barrier for electrons between insulators was no better than predicting none.", "caveats": ["By our own rule, a cell is partly crystallised if its cations' strongest Bragg peak is over half a perfect crystal's. Glassy ones have 0.15 to 0.4 of it, and some lie between.", "The hybrid's gaps of these glasses can miss those of real films by about 2 eV either way. Silica's is 9.9 eV against a measured 8.9 (Afanas'ev and Stesmans, 2000), and MgO's barriers on GaN are 2.3 eV for holes and 0.1 for electrons, against a measured 1.2 and 2.8 (Supardan and colleagues, 2019)."], "percent_of_stacks_with_a_gap": 40.0, "channel_gap_ev": 3.137, "values": {"electron_barrier_ev": null, "hole_barrier_ev": null, "insulator_gap_ev": 5.668, "density_g_cm3": 4.911, "optical_permittivity": 3.689}, "standard_errors_of_sampling": {"electron_barrier_ev": 0.113, "hole_barrier_ev": 0.121, "insulator_gap_ev": 0.062, "density_g_cm3": 0.02, "optical_permittivity": 0.014}, "partly_crystallised_but_counted_with_the_rest": {"stacks": "1 of 10", "cells_of_the_glass": "0 of 6"}, "definitions": "The barrier for holes is the channel's valence edge less the insulator's, and that for electrons is the insulator's conduction edge less the channel's. By our own rule, the glass's valence edge passes over one filled level for every 20 anions, which in oxides usually puts it 0.2 to 0.7 eV under the highest, and with nitrogen can put it further. Its conduction edge passes over up to as many empty levels that are spread over fewer than ten atoms.", "notes_on_the_results": {"why_null": "Most of this design's stacks have no gap, so charge can cross their interfaces and pin the line-up. The mean barriers are left null, as are those of each stack with no gap."}, "run_times": ["r²SCAN and HSE06 on the channel's crystal in our DFT code (8 atoms): 8 s on 16 vCPUs (Intel Xeon).", "melt, quench and vibrations of the glass with PET-MAD, 6 runs (102 atoms): 1,871 to 2,414 s each on 4 vCPUs (AMD EPYC).", "r²SCAN relaxation of the glass in our DFT code, 6 runs (102 atoms): 98 to 624 s each on 16 vCPUs (AMD EPYC, Intel Xeon).", "levels of the glass in our DFT code, once with HSE06 and twice with dielectric-dependent PBE0, 6 runs (102 atoms): 243 to 531 s each on 16 vCPUs (AMD EPYC, Intel Xeon).", "melt and quench of the insulator on the channel with PET-MAD, 10 runs (277 atoms): 1,085 to 1,620 s each on 16 vCPUs (AMD EPYC, Intel Xeon).", "r²SCAN relaxation of the stack in our DFT code, 10 runs (373 atoms): 204 to 684 s each on 16 vCPUs (AMD EPYC, Intel Xeon)."]}